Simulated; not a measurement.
{"formula": "CuW0.25Mo0.75O4", "space_group": "P-1", "property": "random alloy", "of": {"alloy": "CuW1-xMoxO4", "x": 0.75}, "method": {"name": "r²SCAN on a special quasirandom cell of 96 atoms, at 0 K and without the entropy of mixing; the gap is HSE06's without spin–orbit coupling, from that cell's highest filled level to its lowest empty one", "program": "The DFT code, and icet 4.0 for the arrangement", "known_error": "In our tests on nine magnetic oxides of copper, HSE06's gap was always wider than the measured one, by 1.4 eV on average."}, "notes": ["The gap is that of one small arrangement, whose outermost levels may lie on a few atoms, so it can differ in a larger cell.", "In our tests two codes' mixing energies differed by up to 1.3 meV per atom, which here would be 0.04 eV in the interaction parameter.", "Without a U, r²SCAN's gap in a compound with moments on an open d shell can be several times too narrow, or missing.", "r²SCAN can choose the wrong magnetic order for an end member, or give one to a crystal that really has none.", "The cell holds only 4 W atoms, so it is a rough stand-in for a random alloy.", "The formation energy is relative to fcc Cu, bcc Mo, bcc W and O₂ molecules."], "values": {"band_gap_eV": 3.34, "mixing_energy_meV_per_atom": 0.2, "interaction_parameter_eV_per_shared_site": 0.007, "formation_energy_eV_per_atom": -1.686, "net_spin_moment_μB_per_atom": 0.0, "mean_sizes_of_spin_moments_in_atomic_spheres_μB": {"Cu": 0.66}, "density_g_per_cm3": 6.1, "volume_Å3_per_atom": 11.13, "volume_above_vegards_law_percent": 0.0}, "structure": {"cell": {"a": 4.738, "b": 4.862, "c": 5.88, "alpha": 88.35, "beta": 80.93, "gamma": 86.98}, "sites": [["Cu", "2i", 0.0098, 0.2478, 0.3458], [{"W": 0.25, "Mo": 0.75}, "2i", 0.4676, 0.2561, 0.8254], ["O", "2i", 0.2336, 0.9031, 0.3797], ["O", "2i", 0.2487, 0.4312, 0.6473], ["O", "2i", 0.2815, 0.9528, 0.9092], ["O", "2i", 0.2878, 0.427, 0.1221]], "relaxed_in": "r²SCAN", "starting_structure": "one between the relaxed CuWO4 and CuMoO4, both begun in the structure of CuWO4, which is a measured one from the Crystallography Open Database"}, "ground_state": {"method": "r²SCAN", "program": "dft", "energy_above_hull_meV_per_atom": 0}, "notes_on_the_results": {"notes": ["The cell's spins were started in the antiferromagnetic order that was found for CuMoO4. No other start was tried, so a lower state may exist, and a real alloy's spins may be disordered. The mixing energy is taken from each end member's own lowest state, which for CuWO4 is antiferromagnetic.", "The structure is the supercell's average, in CuWO4's symmetry, and the atoms lie up to 0.05 Å from its sites. A learned potential took the relaxation's first steps, and DFT finished it."]}, "run_times": {"this_property": ["r²SCAN single point, 2 runs (12 atoms): 9 s (140 k-points, light settings) and 17 s (72 k-points, spin-polarised) on 4 vCPUs (AMD EPYC).", "r²SCAN single point, 25 runs (spin-polarised): from 7 s (12 atoms, 144 k-points, light settings) to 22 s (24 atoms, 160 k-points) on 16 vCPUs (AMD EPYC), summing to 5.2 min.", "r²SCAN relaxation, 3 runs (spin-polarised): from 12 s (24 atoms, 36 k-points, 6 steps) to 40 s (24 atoms, 160 k-points, 6 steps) on 16 vCPUs (AMD EPYC), summing to 69 s.", "r²SCAN single point with band energies, 3 runs (24 atoms, spin-polarised): from 12 s (24 k-points, bands at 16 k-points) to 42 s (160 k-points, bands at 155 k-points) on 16 vCPUs (AMD EPYC), summing to 82 s.", "r²SCAN+SOC single point with band energies (24 atoms, 24 k-points, bands at 16 k-points): 1.8 min on 16 vCPUs (AMD EPYC).", "The learned potential PET-MAD, first guess at the structure, which DFT may not use (12 atoms): 13 s on 4 vCPUs (Intel Xeon).", "r²SCAN single point, 2 runs (12 atoms): 23 s (144 k-points, light settings) and 33 s (72 k-points, spin-polarised) on 4 vCPUs (Intel Xeon).", "r²SCAN single point, 26 runs (spin-polarised): from 4 s (12 atoms, 144 k-points, light settings) to 11 min (96 atoms, 48 k-points) on 16 vCPUs, summing to 18 min.", "r²SCAN relaxation, 3 runs (spin-polarised, 7 steps): from 15 s (12 atoms, 144 k-points) to 8.3 min (96 atoms, 12 k-points) on 16 vCPUs (Intel Xeon), summing to 8.9 min.", "r²SCAN single point with band energies, 5 runs (spin-polarised): from 17 s (24 atoms, 160 k-points, bands at 31 k-points) to 14 min (96 atoms, 48 k-points, bands at 37 k-points) on 16 vCPUs, summing to 36 min.", "The learned potential PET-OMat, relaxations of the shaken end members, with the choice of their supercell (96 atoms): 58 s on 4 vCPUs (AMD EPYC).", "icet and the learned potential PET-OMat, search for a special quasirandom structure, and its relaxation to start DFT from (96 atoms): 87 s on 4 vCPUs (AMD EPYC).", "HSE06 single point with band energies (96 atoms, 8 k-points, bands at 2 k-points, spin-polarised): 12 min on 32 vCPUs (Intel Xeon).", "Together these used 26 vCPU-hours.", "Of these, the runs added for a random alloy's supercell (methods run: r²SCAN, a learned potential, HSE06) used 26 vCPU-hours.", "A calculation may also rest on runs that weren't added for it.", "Its runs, timed or not, include those on its pure end members."]}}